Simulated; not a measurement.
{"formula": "Ag2CuO2", "space_group": "Immm", "property": "magnetic ground state among collinear orders", "method": {"name": "r²SCAN+U (U = 3 eV on Cu)", "program": "dft", "known_error": "It can choose the wrong order, or give one to a crystal that really has none, and on three antiferromagnets of divalent Cu in our tests, r²SCAN with a U made the strongest coupling 1.3 to 1.9 times the measured one. Its competing phases and elements may have used any of our builds. Put on one zero, their energies agreed within 0.13 meV per atom in nine of ten, but about one magnetic run in fifty ended in another state."}, "notes": ["The moments are spins alone, and a site's is that within a sphere whose radius is about 0.4 of its atom's shortest bond."], "caution": "Some of these results are doubtful; see the notes after them.", "values": {"magnetic_order": "antiferromagnetic", "kind_of_order_is_decided_in_this_method": true, "net_moment_μB_per_formula_unit": 0.0, "site_moments_μB": {"Cu": [0.59, -0.59], "O": [0.18, -0.18, 0.0]}, "list_of_orders": [{"order": "the ground state's order (spins opposed in half of the Cu–Cu pairs at 2.92 Å, all at 4.43 Å and half at 5.66 Å)", "energy_meV_per_magnetic_atom": -11.5}, {"order": "spins opposed in none of the Cu–Cu pairs at 2.92 Å, all at 4.43 Å and half at 5.66 Å", "energy_meV_per_magnetic_atom": -9.4}, {"order": "spins opposed in half of the Cu–Cu pairs at 2.92 Å, half at 4.43 Å and 1/4 at 5.66 Å", "energy_meV_per_magnetic_atom": -8.1}, {"order": "spins opposed in half of the Cu–Cu pairs at 2.92 Å, half at 4.43 Å and half at 5.66 Å", "energy_meV_per_magnetic_atom": -7.9}, {"order": "parallel spins", "energy_meV_per_magnetic_atom": 0}, {"order": "spins opposed in all of the Cu–Cu pairs at 2.92 Å, all at 4.43 Å and half at 5.66 Å", "energy_meV_per_magnetic_atom": 2.5}]}, "structure": {"cell": {"a": 2.919, "b": 4.425, "c": 10.011}, "sites": [["Ag", "4i", 0, 0, 0.3518], ["Cu", "2a", 0, 0, 0], ["O", "4j", 0.5, 0, 0.1315]], "relaxed_in": "r²SCAN+U (U = 3 eV on Cu)", "starting_structure": "a calculated one from the Materials Project"}, "ground_state": {"method": "r²SCAN+U", "program": "dft", "energy_above_hull_meV_per_atom": 49}, "notes_on_the_results": {"notes": ["By their coarse meshes of k-points, the list's energies can be several meV off.", "Spins are opposed in half of the Cu–Cu pairs at 2.92 Å.", "This is the lowest state found from 11 collinear starts. The list's distances and energies, per Cu, are from rougher runs with fewer k-points, on the structure relaxed from parallel spins. With the two compared states relaxed and with the full k-points, this state lies 11.4 meV per Cu below parallel spins. The list leaves out further states, from −7.4 up.", "The electrons with a U may settle in several states, and this is the lowest that a search found in this cell.", "The crystal comes out as a metal with its U, which suits insulators: a U favours moments, and an order of charges or orbitals that would open a gap can be missed."]}}